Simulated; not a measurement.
{"title": "H₂O breaking the Si–N back bond of (*N)₃Si(OH), with a neighbouring group of the surface as the proton's relay, on amorphous Si₃N₄ with 4.3 NH₂ and 4.3 NH per nm², at site 1", "sort": "cleavage of a back bond", "process": "chemical etching, by neutral molecules or atoms in a vacuum, with no ions, light or solvent", "equation": "(*N)₃Si(OH) + H₂O(g) → (*N)₂Si(OH)₂ + *NH", "notation": "A star marks an atom that is bound to the rest of the solid, a dot a dangling bond, and (g) one molecule or atom in the gas.", "surface": "amorphous Si₃N₄ with 4.3 NH₂ and 4.3 NH per nm². On the reacting Si atom, OH took the place of NH₂. The values are those of this slab's site 1 alone, and a glass's other sites can differ widely, even with the same formula.", "molecules": ["H₂O, water"], "series": [{"series": "A molecule breaks one of a surface atom's bonds (the etchant: H₂O; the surface: amorphous Si₃N₄ with 4.3 NH₂ and 4.3 NH per nm²; the site: 1; the bond: to *N (a back bond); the atom's end groups: (OH); the atom's bonds to the solid: 3)", "what_changes": "the proton's relay", "here": "a group of the surface"}, {"series": "A molecule breaks one of a surface atom's bonds (the etchant: H₂O; the proton's relay: a group of the surface; the atom's end groups: (OH); the atom's bonds to the solid: 3; the kind of bond: one to the solid)", "what_changes": "the surface and its site, and where an atom has unlike bonds the one that breaks", "here": "amorphous Si₃N₄ with 4.3 NH₂ and 4.3 NH per nm²; site 1; (*N)₃Si(OH); bond to *N (a back bond)"}, {"series": "A molecule breaks one of a surface atom's bonds (the etchant: H₂O; the proton's relay: a group of the surface; the surface: amorphous Si₃N₄ with 4.3 NH₂ and 4.3 NH per nm²; the site: 1; the atom's end groups at first: (OH); the kind of bond: one to the solid; the earlier steps' gas: H₂O)", "what_changes": "the number of earlier steps on that atom", "here": "0, (*N)₃Si(OH), bond to *N (a back bond)"}], "method": {"slab": "The slab was cut from a glass that learned NEP potentials quenched from the melt, and that r²SCAN+rVV10 relaxed to zero stress. Its lower part is held, and the cut bonds there are capped with H. The learned PET-MAD-S 1.6 annealed both the glass and the slab's top, and r²SCAN+rVV10 then chose among several forms. For this record DFT relaxed all but the 39 held atoms of the slab's 104 (Si₃₁N₄₅H₂₇O), in a periodic cell of 10.73 by 10.87 Å at 87° (1.16 nm²) that is 25 Å high. The cell's sides and the held atoms' places were set beforehand, with our DFT code, another plane-wave PAW code.", "dft": "Plane-wave PAW DFT in VASP 6.6.1, with a cutoff of 500 eV, the Γ point alone, Gaussian smearing of 0.01 eV and a dipole correction. Each gas is one molecule in a box, at the same cutoff. The PAW datasets are VASP's H_GW, N_GW_new, O_GW_new and Si, whose projectors are applied in real space on slabs. Structures were converged on r²SCAN+rVV10's own forces, to 0.03 eV/Å unless a doubt says otherwise, by our optimiser, in which a learned potential only chooses the next point. Each energy is then a single point from a fresh start, with its total moment held at a whole number. Where a closed shell on a slab had orbitals that polarise easily, or a narrow gap, a start with opposed moments was tried too, and a triplet if that won, if the gap was narrow or, in r²SCAN+rVV10, if one atom had filled and empty levels close together. A molecule with a small gap was tried at other total moments. Other methods began from r²SCAN+rVV10's moments, and on a slab kept an open shell's total. The lowest state is given, and that search can miss a lower one. The values in HSE06-D3(BJ), rev-vdW-DF2 and RPBE are such single points on r²SCAN+rVV10's structures, and not those methods' own minima or saddles. RPBE has no dispersion term, so can put a state that dispersion binds, as it does a large adsorbed molecule, far too high. Short launches in RPBE start each run, seed its spins, and print the charges of r²SCAN+rVV10's orbitals, which they then hold still. Their energies and forces, of which VASP can warn, aren't used. HSE06's exact exchange is on VASP's coarser grid (PRECFOCK = Fast), which by an estimate puts about 1% of such cases off by 0.02 to 0.05 eV, or over 10% of a small value.", "search": "Paths were searched with the potential PET-MAD (PET-MAD-S 1.6, learned from r²SCAN without spin), with D3(BJ) added. From 7 choices of reacting atoms it relaxed 176 poses with the bonds half made, tried to climb from 26 of them to saddles, and drove the bonds from 16 other starts, and found 8 paths, repeats included. 3 of the lowest paths were then tried in DFT. The record gives one that runs downhill from the gas if there is one, and otherwise the lowest, preferring those without side reactions. Each saddle has a negative curvature in DFT, and was followed down on both sides. A lower path, or another reaction altogether, may exist. Any barrier between the gas and the path's start wasn't searched for in DFT. Beside those counts, a second search from 35 new starts, with another learned potential, offered DFT one further path. The lowest product was also sought by a second search, from new starts. Paths were only sought at the bonds that have a relay nearby, but products at any of the site's like bonds.", "zero_point_terms": "They are harmonic, from the vibrations of 14 atoms at and around the reacting bonds, with all the others held. DFT's are from central differences of 0.03 Å, which soften the turning of an X–H, so that a free H₂'s or HF's reads up to about 200i cm⁻¹. "}, "known_errors": ["Where 17 saddles from the same search were set against experiments, mostly for small molecules on silicon and metals, r²SCAN+rVV10's energy from the gas was off by 0.38 eV on average (70% of their mean size), and too low in 16. Against seven measured activation energies of eliminations from silanes, halodisilanes and germanes in the gas, r²SCAN+rVV10 with zero-point terms was off by 0.18 eV on average (8%), and missed our mark on the changes between like reactions (0.28 eV off, or about 100% of their mean size). On those molecules ωB97M-V (7%) and CCSD(T) (5%) met our marks. The highest step of one atom's removal didn't predict the measured activation energies of eight whole etches of Si and SiO₂, and missed our mark. Three of those, all by halogens or their atoms, had a stage for which no path to a stable product was found, and the other five were off by 0.8 eV on average (about 80%). These checks, and any counts of repeated searches, are from calculations in our DFT code, another code. The quickest 26 of 28 steps that were searched afresh in both codes had the same sort of outcome, though in one a search found only a part of the path. Their r²SCAN+rVV10 barriers and other energies differed by a mean 0.018 eV (under 2%), and by at most 0.05 eV but for two reaction energies (0.13 and 0.28 eV), whose searches probably found different products. The other 2 weren't compared.", "In a random 44 steps with a whole barrier, a harder search from another seed moved that by a mean 0.04 eV (3%), and lowered no highest saddle by over 0.05 eV, but in two it found only a barrier 0.3 or 0.5 eV (5 or 48%) higher. Of eight with a partial or stray path, it lowered one by 1.05 eV (75% of those barriers' mean). Of 11 with no barrier, it gave a saddle in one. ", "Energies are electronic ones, extrapolated to no smearing, with no zero-point, thermal or entropy terms and no spin–orbit coupling. They hold for this slab and coverage, and the slab's size wasn't varied for this case."], "doubts": ["This is one patch of 1.2 nm² of one glass, whose sites differ from each other and from other patches'. Its top has tetrahedra that share an edge, which may be unusually reactive.", "Some of these results are doubtful; see the notes after them."], "reacting_bonds": {"mechanism_searched": "The reacting Si atom gains OH, and the N atom from which it parts gains H. The proton goes by way of a neighbouring group of the surface, which takes it and gives up one of its own.", "site_and_mechanism": "by a relay", "bonds_to_form": ["Si71–O105", "N97–H106", "N66–H99"], "bonds_to_break": ["O105–H106", "N97–H99", "Si71–N66"]}, "outcome": "Two saddles were found on the path.", "values": [{"quantity": "barrier", "definition": "The energy of saddle 2 less that of the adsorbed complex. It's the path's largest rise from a minimum to a later saddle. The path itself starts 0.26 eV above the latter, and no barrier between those two was calculated.", "eV": {"r²SCAN+rVV10": 2.08, "HSE06-D3(BJ)": 2.17, "rev-vdW-DF2": 1.97, "RPBE": 2.1}, "agreement": "The slab's 3 methods with dispersion span 0.20 eV, or 10% of r²SCAN+rVV10's value.", "zero_point_term_to_add_eV": {"r²SCAN+rVV10": -0.06}}, {"quantity": "saddle's energy from the gas", "definition": "The energy of saddle 2 less that of the reactants apart. It's negative where the saddle lies below the gas's level.", "eV": {"r²SCAN+rVV10": 1.21, "HSE06-D3(BJ)": 1.35, "rev-vdW-DF2": 1.17, "RPBE": 1.77}, "agreement": "The slab's 3 methods with dispersion agree on the sign, and span 0.18 eV, or 15% of r²SCAN+rVV10's value. RPBE, without dispersion, has the same sign as r²SCAN+rVV10.", "zero_point_term_to_add_eV": {"r²SCAN+rVV10": 0.08}}, {"quantity": "reverse barrier", "definition": "The energy of saddle 2 less that of the path's end. It's the largest such rise on the way back from the path's end.", "eV": {"r²SCAN+rVV10": 1.54, "HSE06-D3(BJ)": 1.56, "rev-vdW-DF2": 1.4, "RPBE": 1.46}, "agreement": "The slab's 3 methods with dispersion span 0.16 eV, or 10% of r²SCAN+rVV10's value.", "zero_point_term_to_add_eV": {"r²SCAN+rVV10": -0.09}}, {"quantity": "adsorption energy", "definition": "The energy of the adsorbed complex less that of the reactants apart. It's negative where the gas binds, before it reacts. Only places near the reacting sites were searched.", "eV": {"r²SCAN+rVV10": -0.87, "HSE06-D3(BJ)": -0.81, "rev-vdW-DF2": -0.81, "RPBE": -0.32}, "agreement": "The slab's 3 methods with dispersion agree on the sign, and span 0.06 eV, or 7% of r²SCAN+rVV10's value. RPBE, without dispersion, has the same sign as r²SCAN+rVV10.", "zero_point_term_to_add_eV": {"r²SCAN+rVV10": 0.14}}, {"quantity": "reaction energy", "definition": "The energy of the path's end less that of the reactants apart. It's negative where the step releases energy. The product is the minimum in which this path ends, and may not be the lowest.", "eV": {"r²SCAN+rVV10": -0.33, "HSE06-D3(BJ)": -0.2, "rev-vdW-DF2": -0.24, "RPBE": 0.32}, "agreement": "The slab's 3 methods with dispersion agree on the sign, and span 0.13 eV, or 39% of r²SCAN+rVV10's value. RPBE, without dispersion, has the opposite sign to r²SCAN+rVV10.", "zero_point_term_to_add_eV": {"r²SCAN+rVV10": 0.17}}, {"quantity": "reaction energy to the lowest product found", "definition": "The same equation's energy, to the lowest product of a separate search over sites and conformers, which a learned potential proposed and DFT relaxed. No path to that product was calculated. This case's series take this value. Its route or site: by a relay. In it N58 is bonded to H92, Si41 and Si61; Si71 is bonded to O105, O103, N70 and N66; N91 is bonded to H106, H93 and Si61; H92 is bonded to N58; O105 is bonded to H107 and Si71; H106 is bonded to N91.", "eV": {"r²SCAN+rVV10": -1.72, "HSE06-D3(BJ)": -1.61, "rev-vdW-DF2": -1.52, "RPBE": -1.13}, "agreement": "The slab's 3 methods with dispersion agree on the sign, and span 0.20 eV, or 12% of r²SCAN+rVV10's value. RPBE, without dispersion, has the same sign as r²SCAN+rVV10."}], "rate_constants": {"about": "log₁₀ of rates in s⁻¹ over one saddle at one site, by harmonic transition-state theory. Each takes its method's energies, and r²SCAN+rVV10's quantum vibrations of the atoms that the zero-point terms cover, with those under 50 cm⁻¹ raised to that. The spread is that of the methods with dispersion. It isn't the whole error, since tunnelling, other paths, anharmonic motion and the other atoms' entropy are left out. None is given where a barrier is too low for the theory, or from a molecule that the method binds by under 3kT. They haven't been checked against measurements, and aren't rates of growth or etching.", "tables": [{"of": "From the gas over saddle 2. It's for a free site and an ideal gas at 1 Torr, and holds while adsorbed molecules mostly desorb again. None is given where they would mostly fill the site.", "rates": [{"celsius": 250, "log10_per_second": {"r²SCAN+rVV10": -11.3, "HSE06-D3(BJ)": -12.7, "rev-vdW-DF2": -10.9, "RPBE": -16.7}, "spread_in_decades": 1.8}, {"celsius": 600, "log10_per_second": {"r²SCAN+rVV10": -6.5, "HSE06-D3(BJ)": -7.4, "rev-vdW-DF2": -6.3, "RPBE": -9.8}, "spread_in_decades": 1.1}]}, {"of": "From the adsorbed complex over saddle 2. The molecule can desorb instead, so this doesn't rank gases by how readily they react.", "rates": [{"celsius": 25, "log10_per_second": {"r²SCAN+rVV10": -22.1, "HSE06-D3(BJ)": -23.6, "rev-vdW-DF2": -20.3, "RPBE": -22.4}, "spread_in_decades": 3.3}, {"celsius": 250, "log10_per_second": {"r²SCAN+rVV10": -7.5, "HSE06-D3(BJ)": -8.4, "rev-vdW-DF2": -6.5, "RPBE": -7.7}, "spread_in_decades": 1.9}, {"celsius": 600, "log10_per_second": {"r²SCAN+rVV10": 0.2, "HSE06-D3(BJ)": -0.4, "rev-vdW-DF2": 0.8, "RPBE": null}, "spread_in_decades": 1.2}]}, {"of": "Backwards from the path's end over saddle 2.", "rates": [{"celsius": 25, "log10_per_second": {"r²SCAN+rVV10": -11.8, "HSE06-D3(BJ)": -12.1, "rev-vdW-DF2": -9.5, "RPBE": -10.4}, "spread_in_decades": 2.6}, {"celsius": 250, "log10_per_second": {"r²SCAN+rVV10": -1.2, "HSE06-D3(BJ)": -1.4, "rev-vdW-DF2": 0.1, "RPBE": -0.4}, "spread_in_decades": 1.5}, {"celsius": 600, "log10_per_second": {"r²SCAN+rVV10": 4.4, "HSE06-D3(BJ)": 4.3, "rev-vdW-DF2": 5.2, "RPBE": 4.9}, "spread_in_decades": 0.9}]}]}, "notes": ["Where two minima follow each other on the path, the saddle between them wasn't located. They can differ in conformation or in bonding."], "states": {"about": "All of these are r²SCAN+rVV10's, unless a key names another method. An atom's number is its place in the cell, and a bonded neighbour is any atom within about 1.3 times the sum of the covalent radii, which at a saddle can be a mere contact. Energies count from the surface before the step, with any arriving gas far away. An imaginary wavenumber is from DFT's curvature along a direction that the optimiser's model gave, so its size is roughly a lower limit. Stiff vibrations are the harmonic ones above 1300 cm⁻¹, of the atoms around the reacting bonds alone. A slab's gap and edges are those of the whole thin slab at its k-points, surface states and underside included, so they aren't the material's own. Where a molecule has no bound empty level, its LUMO is a state of its box. The dipole is the whole cell's, and is positive where its positive end is on top. Bader's charges are from VASP's smooth valence density, in basins that critic2 found, and in tests lay up to 0.23 e from those of our DFT code (about 6% of Si's, and 10% of H's). ", "in_order": [{"state": "the surface before the step", "is": "a minimum", "lengths_Å": {"N66–H99": 2.8, "N97–H99": 1.01, "Si71–N66": 1.73}, "stiff_vibrations_per_cm": [1540, 3537, 3642, 3822], "bonded_neighbours_Å": {"N66": "Si71 1.73, Si51 1.74, Si63 1.75", "Si71": "O103 1.65, N66 1.73, N70 1.78, N58 1.79", "N97": "H98 1.01, H99 1.01, Si63 1.72", "H99": "N97 1.01"}, "bader_charges_e": {"N66": -2.32, "Si71": 3.09, "N97": -1.66, "H99": 0.44}, "gap_eV": {"r²SCAN+rVV10": 3.79, "HSE06-D3(BJ)": 4.4}, "band_edges_from_the_vacuum_eV": {"r²SCAN+rVV10": {"highest_filled": -4.58, "lowest_empty": -0.79}, "HSE06-D3(BJ)": {"highest_filled": -5.23, "lowest_empty": -0.84}}, "dipole_e_Å": 0.45}, {"state": "the arriving gas", "is": "a molecule of H₂O", "lengths_Å": {"O105–H106": 0.96}, "stiff_vibrations_per_cm": [1629, 3778, 3882], "bonded_neighbours_Å": {"O105": "H106 0.96, H107 0.96", "H106": "O105 0.96"}, "bader_charges_e": {"O105": -1.25, "H106": 0.62}, "homo_lumo_gap_eV": {"r²SCAN+rVV10": 7.19, "HSE06-D3(BJ)": 7.95}}, {"state": "the adsorbed complex", "is": "a minimum off the path, the lowest that was found with the gas whole, which may lie at another site", "energy_eV": -0.87, "lengths_Å": {"O105–H106": 0.97, "O105–H104": 1.81, "H107–N72": 1.92}, "stiff_vibrations_per_cm": [1546, 1685, 3312, 3386, 3531, 3591, 3630], "bonded_neighbours_Å": {"N72": "H90 1.01, Si69 1.76, Si59 1.77", "H104": "O103 0.99", "O105": "H106 0.97, H107 0.99", "H106": "O105 0.97", "H107": "O105 0.99"}, "bader_charges_e": {"N72": -1.95, "H104": 0.66, "O105": -1.32, "H106": 0.62, "H107": 0.65, "sum over the atoms from the gas": -0.04}, "gap_eV": {"r²SCAN+rVV10": 3.95, "HSE06-D3(BJ)": 4.71}, "dipole_e_Å": 0.02}, {"state": "the path's start", "is": "a minimum", "energy_eV": -0.61, "lengths_Å": {"Si71–O105": 3.79, "N97–H106": 2.01, "N66–H99": 3.65, "O105–H106": 0.98, "N97–H99": 1.01, "Si71–N66": 1.72}}, {"state": "saddle 1", "is": "a saddle", "energy_eV": 0.41, "lengths_Å": {"Si71–O105": 2.07, "N97–H106": 1.74, "N66–H99": 3.18, "O105–H106": 1.01, "N97–H99": 1.02, "Si71–N66": 1.81}, "angles_deg": {"H106–O105–Si71": 105, "N66–Si71–O105": 80, "O105–H106–N97": 162, "H99–N97–H106": 100, "N97–H99–N66": 56, "Si71–N66–H99": 113}, "stiff_vibrations_per_cm": [1577, 1629, 2895, 3442, 3516, 3613, 3703], "bonded_neighbours_Å": {"N66": "Si63 1.73, Si51 1.74, Si71 1.81", "Si71": "O103 1.70, O105 2.07, N70 1.79, N66 1.81, N58 1.92", "N97": "H98 1.02, H99 1.02, Si63 1.78", "H99": "N97 1.02", "O105": "H107 0.97, H106 1.01, Si71 2.07", "H106": "O105 1.01"}, "bader_charges_e": {"N66": -2.29, "Si71": 3.08, "N97": -1.6, "H99": 0.42, "O105": -1.35, "H106": 0.67, "sum over the atoms from the gas": -0.04}, "gap_eV": {"r²SCAN+rVV10": 3.66, "HSE06-D3(BJ)": 4.29}, "dipole_e_Å": 0.45}, {"state": "intermediate 1", "is": "a minimum", "energy_eV": 0.18, "lengths_Å": {"Si71–O105": 1.74, "N97–H106": 1.05, "N66–H99": 3.2, "O105–H106": 1.65, "N97–H99": 1.02, "Si71–N66": 1.96}}, {"state": "intermediate 2", "is": "a minimum", "energy_eV": 0.18, "lengths_Å": {"Si71–O105": 1.74, "N97–H106": 1.02, "N66–H99": 2.63, "O105–H106": 3.27, "N97–H99": 1.05, "Si71–N66": 1.96}}, {"state": "saddle 2", "is": "a saddle", "energy_eV": 1.21, "lengths_Å": {"Si71–O105": 1.7, "N97–H106": 1.01, "N66–H99": 1.43, "O105–H106": 2.21, "N97–H99": 1.29, "Si71–N66": 2.18}, "angles_deg": {"H106–O105–Si71": 133, "N66–Si71–O105": 78, "O105–H106–N97": 106, "H99–N97–H106": 104, "N97–H99–N66": 129, "Si71–N66–H99": 104}, "imaginary_wavenumber_per_cm": 1480, "stiff_vibrations_per_cm": [1461, 1515, 1812, 3395, 3468, 3589, 3720], "bonded_neighbours_Å": {"N66": "Si51 1.73, Si63 1.74, Si71 2.18", "Si71": "O103 1.70, O105 1.70, N70 1.84, N58 1.86, N66 2.18", "N97": "H106 1.01, H98 1.02, H99 1.29, Si63 1.83", "H99": "N97 1.29, Si63 1.86", "O105": "H107 0.97, Si71 1.70", "H106": "N97 1.01"}, "bader_charges_e": {"N66": -2.12, "Si71": 3.1, "N97": -1.55, "H99": 0.48, "O105": -1.45, "H106": 0.47, "sum over the atoms from the gas": -0.33}, "gap_eV": {"r²SCAN+rVV10": 3.78, "HSE06-D3(BJ)": 4.44}, "dipole_e_Å": 0.3, "other_bonds_since_the_reactants": "Si63–H99 formed"}, {"state": "the path's end", "is": "a minimum", "energy_eV": -0.33, "lengths_Å": {"Si71–O105": 1.68, "N97–H106": 1.01, "N66–H99": 1.02, "O105–H106": 2.3, "N97–H99": 2.63, "Si71–N66": 2.73}, "stiff_vibrations_per_cm": [1553, 3149, 3472, 3481, 3571, 3763], "bonded_neighbours_Å": {"N66": "H99 1.02, Si51 1.72, Si63 1.74", "Si71": "O103 1.65, O105 1.68, N58 1.79, N70 1.81", "N97": "H106 1.01, H98 1.01, Si63 1.74", "H99": "N66 1.02", "O105": "H107 0.97, Si71 1.68", "H106": "N97 1.01"}, "bader_charges_e": {"N66": -2.0, "Si71": 3.11, "N97": -1.65, "H99": 0.47, "O105": -1.46, "H106": 0.45, "sum over the atoms from the gas": -0.36}, "gap_eV": {"r²SCAN+rVV10": 3.82, "HSE06-D3(BJ)": 4.48}, "dipole_e_Å": 0.35}]}, "structures": {"about": "Positions in Å of the reacting groups and the atoms that hold them, with the vacuum along +z. The minima and saddles are r²SCAN+rVV10's. The slab is periodic in its plane, so two bonded atoms may be printed a cell apart.", "the path's start": "Si51 3.66 2.45 11.61; N58 -0.25 1.35 12.26; Si63 1.46 4.26 12.37; N66 2.20 2.70 12.53; N70 2.33 -0.02 13.31; Si71 1.28 1.40 13.19; N97 1.64 4.99 13.94; H98 1.09 4.59 14.70; H99 1.53 6.00 13.95; O103 0.92 1.89 14.74; O105 3.68 3.39 15.34; H106 3.17 4.05 14.82; H107 3.08 2.64 15.37", "saddle 1": "Si51 3.61 2.44 11.63; N58 -0.25 1.38 12.23; Si63 1.41 4.21 12.31; N66 2.14 2.65 12.52; N70 2.38 -0.04 13.34; Si71 1.25 1.35 13.42; N97 1.43 4.86 13.97; H98 0.67 5.52 14.14; H99 2.28 5.38 14.16; O103 0.28 0.89 14.73; O105 2.02 2.42 15.01; H106 1.77 3.38 14.82; H107 1.47 2.10 15.74", "saddle 2": "Si51 3.64 2.43 11.62; N58 -0.26 1.41 12.24; Si63 1.43 4.19 12.21; N66 2.23 2.69 12.59; N70 2.33 -0.07 13.40; Si71 1.01 1.19 13.59; N97 1.95 4.77 13.86; H98 2.44 5.66 13.89; H99 2.52 3.64 13.62; O103 -0.01 0.34 14.65; O105 1.12 2.40 14.77; H106 1.40 4.59 14.69; H107 0.68 1.99 15.53", "the path's end": "Si51 3.73 2.45 11.57; N58 -0.26 1.34 12.29; Si63 1.47 4.28 12.37; N66 2.38 2.81 12.57; N70 2.25 -0.14 13.43; Si71 0.78 0.90 13.68; N97 1.46 5.09 13.91; H98 2.24 5.73 14.03; H99 2.63 2.76 13.55; O103 -0.19 0.10 14.75; O105 1.11 2.19 14.70; H106 1.42 4.47 14.71; H107 0.79 1.90 15.56"}, "notes_on_the_results": {"doubts": ["Another proposed path, which might be lower, came to nothing in DFT. It reacted in another way first."]}, "run_times": ["relaxations with the learned potential PET-MAD and D3(BJ) (104 atoms): 159 s on 8 vCPUs (AMD EPYC).", "r²SCAN+rVV10 relaxation in VASP, with the learned potential PET-MAD choosing the steps, 13 runs (104 to 107 atoms): 173 to 656 s each on 32 vCPUs (AMD EPYC, Intel Xeon).", "r²SCAN+rVV10 single point in VASP, after a rough start in RPBE, 19 runs (104 to 107 atoms): 162 to 278 s each on 32 vCPUs (AMD EPYC, Intel Xeon).", "search for the lowest product with the learned potential PET-MAD and D3(BJ), 2 runs (107 atoms): 537 to 715 s each on 16 vCPUs (AMD EPYC).", "search for the step's paths with the learned potential PET-MAD and D3(BJ) (107 atoms): 4,462 s on 16 vCPUs (Intel Xeon).", "starts for a second search with the learned potential PET-MAD and D3(BJ) (107 atoms): 708 s on 8 vCPUs (AMD EPYC).", "searches for saddles and their ends with a learned potential, and not DFT (107 atoms): 208 s on one shared H100.", "single points on a second search's paths with the learned potential PET-MAD and D3(BJ) (107 atoms): 122 s on 4 vCPUs (AMD EPYC).", "r²SCAN+rVV10 relaxation of a molecule in VASP, with the learned potential PET-MAD choosing the steps (3 atoms): 79 s on 8 vCPUs (AMD EPYC).", "r²SCAN+rVV10 single point of a molecule in VASP, after a rough start in RPBE (3 atoms): 91 s on 8 vCPUs (AMD EPYC).", "r²SCAN+rVV10 search for saddles and their ends in VASP, with the learned potential PET-MAD choosing the steps (107 atoms): 7,735 s on 32 vCPUs (Intel Xeon).", "first guesses at the step's saddles with the learned potential PET-MAD and D3(BJ) (107 atoms): 507 s on 16 vCPUs (AMD EPYC).", "relaxations with a learned potential, and not DFT (107 atoms): 72 s on one shared H100.", "checks of the proposed structures with the learned potential PET-MAD and D3(BJ) (107 atoms): 25 s on 8 vCPUs (AMD EPYC).", "rev-vdW-DF2 single point in VASP, after a rough start in RPBE, 6 runs (104 to 107 atoms): 111 to 153 s each on 16 vCPUs (AMD EPYC, Intel Xeon).", "RPBE single point in VASP, after a rough start in RPBE, 6 runs (104 to 107 atoms): 99 to 152 s each on 16 vCPUs (AMD EPYC, Intel Xeon).", "HSE06-D3(BJ) single point in VASP, after a rough start in RPBE, 6 runs (104 to 107 atoms): 157 to 292 s each on 32 vCPUs (AMD EPYC).", "rev-vdW-DF2 single point of a molecule in VASP, after a rough start in RPBE (3 atoms): 38 s on 8 vCPUs (Intel Xeon).", "RPBE single point of a molecule in VASP, after a rough start in RPBE (3 atoms): 19 s on 8 vCPUs (Intel Xeon).", "HSE06-D3(BJ) single point of a molecule in VASP, after a rough start in RPBE (3 atoms): 25 s on 8 vCPUs (Intel Xeon).", "r²SCAN+rVV10 force constants by finite differences in VASP, 5 runs (104 to 107 atoms): 2,235 to 4,531 s each on 32 vCPUs (AMD EPYC, Intel Xeon).", "r²SCAN+rVV10 force constants by finite differences in VASP (3 atoms): 425 s on 8 vCPUs (Intel Xeon)."]}